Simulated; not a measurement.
{"formula": "AlSb", "space_group": "F-43m", "property": "Mössbauer parameters", "of": {"nucleus": "121Sb"}, "method": {"name": "r²SCAN+rVV10", "program": "dft", "known_error": "In our tests its isomer shifts missed 16 measured ones by 0.5 mm/s on average, and its quadrupole couplings missed 83 measured ones of various elements, three of them Sb's, by 10% in the median."}, "notes": ["The parameters are for atoms at rest.", "The isomer shift is against InSb, from the density at the nucleus by a straight line that is fitted to measured shifts. In our tests that line put InSb itself at +0.47 mm/s, and not at zero. How well it ranks similar crystals hasn't been tested.", "The values leave out spin–orbit coupling.", "The remaining notes are on the crystal's structure and ground state.", "The gap in r²SCAN+rVV10 is typically 20 to 30% too narrow, by our tests.", "With spin–orbit coupling a gap in r²SCAN+rVV10 is usually too narrow, so it needn't be nearer the real one than the gap without."], "values": {"sites": {"Sb": {"isomer_shift_mm_per_s": 1.46, "quadrupole_coupling_mm_per_s": 0}}}, "structure": {"cell": {"a": 6.159}, "sites": [["Al", "4a", 0, 0, 0], ["Sb", "4c", 0.25, 0.25, 0.25]], "relaxed_in": "r²SCAN+rVV10", "starting_structure": "a measured one from the Crystallography Open Database"}, "ground_state": {"method": "r²SCAN+rVV10", "program": "dft", "energy_above_hull_meV_per_atom": 0, "magnetic_order": "none"}, "notes_on_the_results": {"notes": ["By Löwdin's projections, Sb's valence shell holds 1.41 s and 3.64 p electrons. These counts move charge from anions to cations, so they compare only between sites with like neighbours, and to about 0.03 electron. In a few test crystals an s electron was worth about −19 mm/s of shift, and a p electron +1."]}, "run_times": {"this_property": ["r²SCAN+rVV10 single point with electric field gradients (2 atoms, 9×9×9 k-mesh): 3 s on 4 vCPUs (AMD EPYC).", "r²SCAN+rVV10 single point (2 atoms, 9×9×9 k-mesh): 2 s on 4 vCPUs (AMD EPYC).", "Together these used 20 vCPU-seconds."]}}